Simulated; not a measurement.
{"formula": "MgSn2O5", "space_group": "Cmcm", "property": "point defect", "of": {"defect": "interstitial Sn"}, "method": {"name": "DD-RSH-CAM supercell at one k-point, with the atoms held where r²SCAN left them after a search in PBEsol, and corrected for its size", "program": "VASP 6.6.1, with our DFT code for the band gap and the permittivities, and pydefect 0.10.1 for the correction", "known_error": "This sort of defect wasn't checked systematically, but donors' levels deeper than 0.1 eV were 0.4 eV from measured ones on average, and anion vacancies' 0.2 eV."}, "notes": ["Charges from +4 to 0 were calculated, in a supercell of 80 atoms whose images lie 10.2 Å apart. There, at one mean-value k-point, away from Γ, VASP relaxed 18 defect structures with PBEsol, and then, with r²SCAN, the best at each charge that the defect held. A relaxation stops, often at its first step in the second functional, once it is predicted to gain under 4 meV more in the first or 8 meV in the second, and that gain is counted. One that runs out of steps may have up to 50 meV left. The size correction (after Kumagai and Oba) uses a static permittivity of 8.1 to 10.8 by axis.", "VASP then ran DD-RSH-CAM on four of the defect's structures and on the perfect cell, with the atoms held. Those are the states that were stable in r²SCAN or might become so, and the hybrid hasn't tested any other charge. The valence-band top is the perfect cell's highest level, moved by r²SCAN's step from its k-point to the true top, and the gap of 5.2 eV is DD-RSH-CAM's by our DFT code. These values leave out spin–orbit coupling, which hardly changes the ground state's gap. DD-RSH-CAM's share of exact exchange falls from 100% at short range to 28% at long range, which is the inverse of the crystal's electronic permittivity, and is half way between at 0.4 Å.", "Only its likeliest places were calculated, so a lower one may have been missed. Only the nearest neighbours are listed, so longer bonds may be left out.", "The remaining notes are on the crystal's structure and ground state.", "The gap in r²SCAN is typically 20 to 30% too narrow, by our tests."], "caution": "Some of these results are doubtful; see the notes after them.", "values": {"host_band_gap_eV": 5.23, "stable_charges": [4, 2, 1, 0], "further_charges_may_be_stable": true, "transition_levels": [{"charges": "+4/+2", "above_valence_band_eV": 3.14, "below_conduction_band_eV": 2.09}, {"charges": "+2/+1", "above_valence_band_eV": 5.04, "below_conduction_band_eV": 0.19, "kind": "shallow donor"}, {"charges": "+1/0", "above_valence_band_eV": 5.18, "below_conduction_band_eV": 0.05, "kind": "shallow donor"}]}, "structure": {"cell": {"a": 3.941, "b": 10.319, "c": 10.214}, "sites": [["Mg", "4c", 0, 0.1877, 0.25], ["Sn", "8f", 0, 0.1356, 0.5666], ["O", "4c", 0, 0.7745, 0.25], ["O", "8f", 0, 0.0516, 0.1151], ["O", "8f", 0, 0.3059, 0.0642]], "relaxed_in": "r²SCAN", "starting_structure": "a calculated one from the Materials Project"}, "ground_state": {"method": "r²SCAN", "program": "our DFT code", "energy_above_hull_meV_per_atom": 57, "magnetic_order": "none"}, "notes_on_the_results": {"notes": ["As the Fermi level rises through the gap, the defect's charge goes from +4 to +2, then +1, then 0. (+4/+2) lies 3.14 eV above the valence-band top and 2.09 eV below the conduction-band bottom. It takes more than one electron at once (negative U), and there the charge +3 lies 0.22 eV higher. (+2/+1) is shallow: no deeper state of its electron was found, and a hydrogen-like model with a calculated band mass of 0.3 free-electron masses binds it by roughly 0.19 eV. (+1/0) is shallow: no deeper state of its electron was found, and a hydrogen-like model with a calculated band mass of 0.3 free-electron masses binds it by roughly 0.048 eV. No negative state was found to be stable in the gap.", "Counting from the valence-band top, the study from r²SCAN's energies, in HSE06's gap of 3.6 eV, has (+4/+2) at 1.82 eV; (+2/+1) shallow, about 0.19 eV from the conduction-band bottom by a hydrogen-like model; (+1/0) shallow, about 0.048 eV from the conduction-band bottom by a hydrogen-like model. That puts (+4/+2) 1.78 eV below HSE06's conduction-band bottom.", "At a charge of +2, it has 5 O at 2.27 to 2.37 Å. At a charge of +4, it has 6 O at 2.09 to 2.18 Å, and one O atom has moved 0.8 Å towards it.", "In DD-RSH-CAM some of the charge is in a band at a charge of +1, so that state is left out.", "At a charge of +4, DD-RSH-CAM leaves a force of 0.7 eV/Å, net of any in the perfect cell, on an atom, so that state might gain up to some tenths of an eV by relaxing.", "No run was made at a negative charge, since the search stops where PBEsol shows no level of the defect's own for more electrons, so such a state isn't ruled out. No search was made for a distortion that traps its electron on the host's atoms, and one so light is taken to stay free.", "These further numbers aren't settled. A state at a charge of +1 isn't counted, since some of the charge is in a band. If it is counted, then by DD-RSH-CAM's own states, at +4, +3, +2 and +1, (+2/+1) lies 0.12 eV below the conduction-band bottom. The energy of so spread an electron depends on the cell. At its one k-point, the perfect crystal's lowest empty level lies 0.77 eV above the conduction-band bottom, and the electron gains up to 0.50 eV by exchange with itself.", "A shallow level's depth isn't the hybrid's own, since the model takes its mass and permittivity from the study in r²SCAN. In our tests on nine oxides of Zn, Cd or main-group metals, DD-RSH-CAM's gap was always wider than the measured one, by 0.7 eV on average. So this gap may be too wide, and levels may lie nearer one edge or both than is given."]}, "run_times": {"this_property": ["Our DFT code, r²SCAN DFPT permittivity and Born charges with their ground state (16 atoms, 80 k-points, further k-points of its own for the field's response): 52 s on 4 vCPUs (Intel Xeon 6975P-C).", "Our DFT code, RPA@r²SCAN dielectric matrix at one q-point with its ground state (16 atoms, 3 k-points, 867 empty bands, 150 eV screening cutoff): 14 s on 16 vCPUs (AMD EPYC).", "Our DFT code, DD-RSH-CAM single point (16 atoms, 81 k-points): 59 s on 16 vCPUs (AMD EPYC).", "Our DFT code, DD-RSH-CAM's screened stand-in single point with band energies (16 atoms, 81 k-points, bands at 3 k-points): 2.7 min on 16 vCPUs (AMD EPYC).", "Our DFT code, r²SCAN single point (16 atoms, 48 k-points): 13 s on 4 vCPUs (Intel Xeon Platinum 8488C).", "Our DFT code, HSE06 single point with band energies (16 atoms, 81 k-points, bands at 3 k-points): 86 s on 16 vCPUs (AMD EPYC).", "Our DFT code, r²SCAN single point with band energies (16 atoms, 96 k-points, bands at 4 k-points): 8 s on 4 vCPUs (Intel Xeon 6975P-C).", "Our DFT code, r²SCAN DFPT Γ-point phonons, permittivity and Born charges with their ground state (16 atoms, 80 k-points, further k-points of its own for the field's response): 88 s on 4 vCPUs (Intel Xeon 6975P-C).", "pydefect, finite-size charge corrections, 20 runs: 2 to 3 s each on 4 vCPUs (AMD EPYC), summing to 52 s.", "Its runs, timed or not, include those on the perfect crystal, and the semilocal search for the defect's structures."]}}